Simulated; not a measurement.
{"formula": "V3GaAl", "space_group": "C2/m", "property": "orbital make-up of the electronic states", "method": {"name": "r²SCAN, with Löwdin's projections of the states", "program": "our DFT code", "known_error": "In our tests on 61 crystals, our DFT code and VASP agreed within 0.05 eV on a centre and 1 point on a share nine times in ten, but another choice of orbitals often changes a share by 10 to 60% of itself, and typically moves a centre by 0.1 eV, or by 0.3 for an early metal's d and 0.7 for a metal's p."}, "notes": ["Our DFT code projects the states on free atoms' orbitals, made orthogonal by Löwdin's method, and our own script averages over energy, so counts and shares are approximate.", "A shell's centre is the mean energy of the middle 80% of its filled states, over all its element's atoms, and its marks are the means around their 10% and 90% points. Its count includes its share of the bonds, so a formally empty shell has one too.", "Energies are from the Fermi level, and states are counted down to −17 eV. A shell may have gaps between its marks, so its centre is a mean and needn't be a level. Weight in a distant band can pull a mark far out, and the centre too.", "Densities of states are of both spins, and are converged to about 5%, except beside narrow peaks and in dips. Those at the Fermi level are averaged over about 0.1 eV, so beside a steep edge they take in its tail.", "The rest of the states lies in shells that aren't named, such as most elements' outer s, or in no orbital, as between the atoms. Most metals' empty p shells aren't projected on, so their neighbours' counts and shares take in part of that weight.", "The remaining notes are on the crystal's structure and ground state.", "r²SCAN can give a metal moments that are too large, or that the real one lacks, and can choose the wrong order.", "r²SCAN's large moments on V made several metals' volumes over 5% too large in our tests."], "structure": {"cell": {"a": 12.328, "b": 4.46, "c": 5.312, "beta": 100.33}, "sites": [["V", "4i", 0.0051, 0, 0.2555], ["V", "4i", 0.2051, 0, 0.5734], ["V", "4i", 0.4049, 0, 0.8624], ["Ga", "4i", 0.4026, 0, 0.3691], ["Al", "4i", 0.2009, 0, 0.0766]], "relaxed_in": "r²SCAN", "starting_structure": "a calculated one from the Alexandria database"}, "values": {"filled_shells": {"V 3d": {"electrons_per_atom": 3.9, "centre_eV": -1.33, "lower_mark_eV": -3.3, "upper_mark_eV": -0.3}, "Ga 4s": {"electrons_per_atom": 1.1, "centre_eV": -7.0, "lower_mark_eV": -9.2, "upper_mark_eV": -2.9}, "Ga 4p": {"electrons_per_atom": 2.5, "centre_eV": -3.19, "lower_mark_eV": -6.8, "upper_mark_eV": -1.0}, "Al 3p": {"electrons_per_atom": 2.4, "centre_eV": -3.13, "lower_mark_eV": -7.0, "upper_mark_eV": -0.8}}, "states_at_the_fermi_level_per_eV_per_atom": 0.59, "mean_states_per_eV_per_atom_in_ranges_from_the_fermi_level": {"−1.5 to 0 eV": 1.17, "−0.3 to 0 eV": 0.94, "0 to 0.3 eV": 0.31, "0 to 1.5 eV": 0.53}, "shares_at_the_fermi_level_percent": {"V 3d": 84, "Al 3p": 4, "Ga 4p": 4, "Ga 4s": 1, "the rest": 7}, "states_at_the_fermi_level_per_eV_per_atom_of_its_element": {"V 3d": 0.83, "Ga 4s": 0.015, "Ga 4p": 0.12, "Al 3p": 0.12}}, "ground_state": {"method": "r²SCAN", "program": "our DFT code", "energy_above_hull_meV_per_atom": 53, "magnetic_order": "antiferromagnetic"}, "notes_on_the_results": {"notes": ["Within 1.5 eV of the Fermi level the density of states, per eV and atom and averaged over about 0.1 eV, is highest (1.43) at −0.80 eV. It stays above half of that from −2.18 to −0.03 eV, which reaches beyond those 1.5 eV. Within 1.5 eV of the Fermi level it is lowest (0.13) at +0.30 eV."]}, "run_times": {"this_property": ["Our DFT code, r²SCAN single point with density of states (20 atoms, 9×9×9 k-mesh, 16×16×16 k-mesh for the density of states, spin-polarised): 5.2 min on 16 vCPUs (AMD EPYC)."]}}